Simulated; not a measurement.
{"formula": "Eu2Ni2Br", "space_group": "P-6m2", "property": "plasma frequency and Fermi velocity", "method": {"name": "r²SCAN", "program": "The DFT code and BoltzTraP2 26.3.1", "known_error": "In our tests on 28 metals, its plasma frequencies missed the measured ones by 13% in the median and were mostly too high, most of all in the magnets Fe and FeSn, at 1.7 and 2.6 times the measured."}, "notes": ["BoltzTraP2 interpolated the bands from 918 irreducible k-points. The sums over the Fermi surface are at 300 K, without spin–orbit coupling. The plasma frequency is Drude's, unscreened. All electrons are taken to have one mean free path λ, which isn't calculated. Correlations that make electrons heavier are left out.", "r²SCAN puts europium's filled 4f states too high, so the real crystal may be a semiconductor, with no Fermi surface.", "These are the figures of the magnetic order that is given, and can change much with that order.", "The remaining notes are on the crystal's structure and ground state.", "r²SCAN can make the volume of a compound of divalent Eu 5% too small.", "r²SCAN can give a metal moments that are too large, or that the real one lacks, and can choose the wrong order."], "caution": "The crystal's structure or ground state is in some doubt; see the notes after the results.", "structure": {"cell": {"a": 4.04, "c": 8.39}, "sites": [["Eu", "2g", 0, 0, 0.2267], ["Ni", "1c", "1/3", "2/3", 0], ["Ni", "1e", "2/3", "1/3", 0], ["Br", "1d", "1/3", "2/3", 0.5]], "relaxed_in": "r²SCAN", "starting_structure": "a calculated one, made by putting other elements into a structure from the Materials Project or the Crystallography Open Database and relaxing it with the learned potential PET-OMat"}, "values": {"plasma_frequency_eV": 2.5, "rms_fermi_velocity_1e5_m_per_s": 3.61, "resistivity_times_mean_free_path_1e-16_ohm_m2": 34.8, "lowest_plasma_frequency_eV": 0.78, "highest_plasma_frequency_eV": 3.02, "resistivity_times_mean_free_path_along_best_axis_1e-16_ohm_m2": 24.2, "resistivity_times_mean_free_path_along_worst_axis_1e-16_ohm_m2": 283, "spin_polarisation_of_current_percent": -57}, "ground_state": {"method": "r²SCAN", "program": "dft", "energy_above_hull_meV_per_atom": 0, "magnetic_order": "ferrimagnetic", "kind_of_order_is_decided_in_this_method": null}, "notes_on_the_results": {"notes": ["The plasma frequency is 3.02 eV in the ab plane and 0.78 along c, with a root mean square of 2.50.", "The resistivity times λ is 24.2 × 10⁻¹⁶ Ω m² in the ab plane and 283 along c, with a harmonic mean of 34.8.", "The mean plasma frequency is 1.16 eV for the majority spin and 2.22 eV for the minority spin, which add in squares. In these sums the two spins have 0.30 and 0.13 states per eV and atom, with root-mean-square velocities of 2.01 and 5.78 × 10⁵ m/s. With one relaxation time, the current's spin polarisation is 57%, in favour of the minority spin.", "The remaining notes are on the crystal's structure and ground state.", "r²SCAN puts europium's filled 4f states too high, which often closes a gap, and then makes its magnetic order unreliable. In that functional the crystal's electrons nearly fill whole bands, so the real one may well be a semiconductor.", "An antiferromagnet with a longer period may be lower."]}, "run_times": {"this_property": ["r²SCAN single point with band energies, 8 runs (5 atoms, 864 k-points, spin-polarised): from 54 s (bands at 76 k-points) to 4.0 min (bands at 459 k-points) on 4 vCPUs (Intel Xeon), summing to 16 min.", "BoltzTraP2, band interpolation and Boltzmann transport, 4 runs (5 atoms, 19 bands): from 17 s (150 irreducible k-points) to 33 s (918 irreducible k-points) on 4 vCPUs, summing to 90 s.", "Together these used 71 vCPU-minutes."]}}